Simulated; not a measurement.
{"formula": "AlCrWO6", "space_group": "P-31c", "property": "magnetic ordering temperature, exchange couplings and magnons", "method": {"name": "r²SCAN+U (U = 1 eV on Cr and 3 eV on W) fit to collinear orders' energies, with a classical Monte Carlo", "program": "The DFT code and UppASD 6.0.2", "known_error": "On oxides and fluorides with a U it was mostly too low, and came within a quarter of the measured ordering temperature for 7 of 9 in our first test but only 1 of 11 in a second, where it gave 0.1 to 2 times the measured one, and it was far too high for a ferromagnetic iodide."}, "notes": ["These values belong to the calculated collinear order, which may well not be the real one, and another order would have others.", "The couplings are from the energies of collinear orders, with the relaxed crystal held. 11 runs were made, in cells of up to 36 atoms. The k-meshes have 24 to 75 points.", "The model leaves out anisotropy, which can hold a collinear order against a small gain.", "The Curie–Weiss temperature is much rougher than an ordering temperature, and can have the wrong sign where couplings compete.", "A coupling's neighbours are the number of such pairs that an atom of its first site has, on average.", "With the same couplings, quantum spins S would have mean-field and Curie–Weiss temperatures (S + 1)/S times as large as these classical ones.", "With a U the couplings and magnons may still be too strong. Classical spins order too low, which can hide that in the temperature.", "The values leave out spin–orbit coupling.", "The remaining notes are on the crystal's structure and ground state.", "In our tests on oxides, the gap in r²SCAN with a U missed measured ones by 0.5 eV on average, and was about as often too wide as too narrow.", "r²SCAN+U can choose the wrong magnetic order, or give one to a crystal that really has none."], "caution": "Some of these results are doubtful; see the notes after them.", "structure": {"cell": {"a": 4.891, "c": 8.639}, "sites": [["Al", "2c", "1/3", "2/3", 0.25], ["Cr", "2b", 0, 0, 0], ["W", "2d", "2/3", "1/3", 0.25], ["O", "12i", 0.0027, 0.3442, 0.1313]], "relaxed_in": "r²SCAN+U (U = 1 eV on Cr and 3 eV on W)", "starting_structure": "a calculated one from the Alexandria database"}, "values": {"neel_temperature_K": null, "mean_field_temperature_K": null, "curie_weiss_temperature_K": -5.7, "model_keeps_the_order": false, "magnon_bandwidth_meV": null, "mean_spins_with_what_they_induce_μB": {"Cr": 3.0}, "chief_couplings": [{"pair": "Cr–Cr", "distance_Å": 4.32, "neighbours": 2, "spins": "opposed", "J_meV": -2.19}, {"pair": "Cr–Cr", "distance_Å": 4.89, "neighbours": 6, "spins": "67% opposed", "J_meV": 0.21}, {"pair": "Cr–Cr", "distance_Å": 6.53, "neighbours": 6, "spins": "33% opposed", "J_meV": 0.27}]}, "ground_state": {"method": "r²SCAN+U", "program": "dft", "energy_above_hull_meV_per_atom": 91, "magnetic_order": "antiferromagnetic"}, "notes_on_the_results": {"notes": ["They are fitted to E = −Σ J e·e over pairs of unit vectors, so a positive J favours parallel spins. There are 4 couplings, out to 8.6 Å, which take in those of longer bonds. Of the couplings, 1 is too small to tell from none, and taken as none. The fit has no separate term for 2 bonds within that reach, the shortest at 6.53 Å, so their couplings are either missing or taken in by others. The fit misses the energies by 0.01 meV per spin, where those energies span 4.9 meV per spin.", "All of one atom's couplings add up to: Cr +4.51 meV. In such a sum each counts as positive where it favours this order. In the model, parallel spins lie 3.0 meV per spin above this order, with the structure held.", "Cooled in UppASD, the model ends in a spiral or canted state, 0.13 meV per spin below this order. That gain is 5.3% of the cooled state's energy. In that state the Cr–Cr pairs at 4.89 Å that are parallel in this order have a mean cosine of −0.50, and the Cr–Cr pairs at 6.53 Å that are opposed in this order have a mean cosine of +0.71.", "In a classical Monte Carlo (UppASD) the cooled state orders at 6.0 K, against 18 K in mean field. Since that state isn't the collinear order that was calculated, neither of its temperatures is given as a value."]}, "run_times": {"this_property": ["r²SCAN+U single point, 9 runs (36 atoms, spin-polarised): from 8 s to 15 s (both of those: 24 k-points) on 16 vCPUs (AMD EPYC), summing to 97 s.", "r²SCAN+U single point, 2 runs (18 atoms, 75 k-points, spin-polarised): 11 to 12 s each on 4 vCPUs (AMD EPYC).", "UppASD, classical Heisenberg Monte Carlo temperature scan with the model's ground state (4 spins and 28 couplings per cell, supercells of some thousands of spins): 33 s on 16 vCPUs (AMD EPYC).", "Together these used 36 vCPU-minutes."]}}